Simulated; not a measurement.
{"formula": "Ca4LaO(BO3)3", "space_group": "Cm", "property": "the elastic constants, and the bulk, shear and Young's moduli", "method": {"name": "small strains, starting from the crystal as relaxed in MS2", "program": "VASP 6.6.1", "run_in": "MS2", "as_run": ["VASP strained the relaxed crystal, in MS2."], "in_general": "The cell is strained slightly along each independent direction, its atoms are relaxed, and the elastic constants are read from the stresses, in the ground state's own method and magnetic order. The moduli are Hill's means for a dense polycrystal at 0 K. They say how a perfect crystal gives at first, and nothing of when it yields or breaks. Our DFT code, VASP or ABINIT gives the forces and stresses, and our own scripts fit the constants to them. Outside our DFT code they also relax the atoms, and they correct VASP's stress for its cutoff."}, "notes": ["VASP strained the relaxed crystal, in MS2."], "values": {"bulk_modulus_in_GPa": 100, "shear_modulus_in_GPa": 41, "Young's_modulus_in_GPa": 108}, "structure": {"cell": {"a": 8.143, "b": 16.025, "c": 3.627, "beta": 101.48}, "sites": [["Ca", "4b", 0, 0.1143, 0], ["Ca", "4b", 0.1273, 0.3187, 0.3384], ["La", "2a", 0.3528, 0, 0.6651], ["B", "2a", 0.7406, 0, 0.377], ["B", "4b", 0.312, 0.1957, 0.7577], ["O", "2a", 0.1752, 0, 0.0829], ["O", "2a", 0.5676, 0, 0.2828], ["O", "4b", 0.1589, 0.169, 0.5588], ["O", "4b", 0.3219, 0.2705, 0.9458], ["O", "4b", 0.3256, 0.4252, 0.4237], ["O", "4b", 0.4541, 0.148, 0.7629]], "relaxed_in": "MS2", "starting_structure": "a measured one from the Crystallography Open Database"}, "notes_on_the_results": {"notes": ["Elastic constants in GPa (atoms relaxed under strains of about 1%, x along a and y in the plane of a and b): C₁₁ = 156, C₁₂ = 68.2, C₁₃ = 81.2, C₂₂ = 160, C₂₃ = 66.1, C₃₃ = 157, C₄₄ = 33.1, C₅₅ = 39.6, C₆₆ = 49.2, C₁₅ = −2.2, C₂₅ = 1.3, C₃₅ = 5.0, C₄₆ = 6.2.", "A polycrystal, by Hill's mean: bulk modulus 100 GPa, shear modulus 40.8 GPa, Young's modulus 108 GPa, Poisson's ratio 0.32."]}, "run_times": {"this_calculation": ["The learned potential PET-OMat, finite-difference Hessian to precondition DFT's relaxation, 9 runs (18 atoms): 13 to 18 s each on 4 vCPUs (AMD EPYC), summing to 2.2 min.", "VASP, MS2 relaxation in a fixed cell for the elastic constants, 9 runs (18 atoms, 81 k-points): from 5.2 min (3 steps) to 40 min (11 steps) on 16 vCPUs, summing to 1.7 h.", "Together these used 28 vCPU-hours."]}}